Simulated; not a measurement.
{"formula": "LaPtAl3", "space_group": "Pnma", "property": "Bader charges", "method": {"name": "r²SCAN, with Bader's analysis of the density", "program": "our DFT code", "known_error": "In our tests on over 100 crystals, our DFT code's and VASP's mean charges of an element differed by 0.01 e in the median, and by about 0.3 e at most, in perchlorates, where our DFT code's match a calculation with all the electrons."}, "notes": ["Sites are numbered by element in the order of the structure's list, and are given only where an element's atoms differ by 0.05 e or more.", "A Bader charge is not an oxidation state: in a salt it's usually smaller, and in an alloy it also counts how the atoms share the space.", "Our own script averages the atoms' charges, and gives any maximum of the density on a bond between two like atoms of a non-metal or metalloid to those atoms.", "Electrons between the atoms, as in an electride, count as an atom's unless the density has a maximum there.", "The values leave out spin–orbit coupling."], "values": {"mean_charges_e": {"La": 1.25, "Pt": -4.24, "Al": 1.0}, "charges_of_unlike_sites_e": {"Al1": 1.37, "Al2": 0.59, "Al3": 1.02}, "mean_basin_volumes_Å3": {"La": 23.5, "Pt": 37.0, "Al": 13.5}}, "structure": {"cell": {"a": 8.455, "b": 4.295, "c": 11.122}, "sites": [["La", "4c", 0.1846, 0.25, 0.0161], ["Pt", "4c", 0.097, 0.25, 0.3542], ["Al", "4c", 0.056, 0.25, 0.5835], ["Al", "4c", 0.3595, 0.25, 0.7234], ["Al", "4c", 0.3789, 0.25, 0.2895]], "relaxed_in": "r²SCAN", "starting_structure": "a calculated one from the Alexandria database"}, "ground_state": {"method": "r²SCAN", "program": "our DFT code", "energy_above_hull_meV_per_atom": 48, "magnetic_order": "none"}, "notes_on_the_results": {"notes": ["The remaining notes are on the crystal's structure and ground state.", "The crystal lies 48 meV per atom above another structure of this formula, one from Alexandria in space group I4mm."]}, "run_times": {"this_property": ["Our DFT code, r²SCAN single point with Bader charges (20 atoms, 240 k-points): 19 s on 16 vCPUs (AMD EPYC)."]}}